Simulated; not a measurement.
{"formula": "SrPt3Si", "space_group": "C2/m", "property": "electric field gradients and quadrupole couplings", "method": {"name": "r²SCAN", "program": "dft", "known_error": "These runs use's own PAW data, which differ from the ground state's."}, "notes": ["The gradients are for atoms at rest. Vzz is the tensor's principal value of largest size. A coupling is the size of eQVzz/h, for the isotope's tabulated quadrupole moment Q (Stone, IAEA, INDC(NDS)-0833, 2021). A site's number counts its element's sites in the structure's order.", "Spin–orbit coupling is left out, which can move the gradients at and beside Pt. In our tests it moved some heavy elements' by next to nothing, and Bi's in Bi₂Se₃ by over half."], "caution": "Some of these results are doubtful; see the notes after them.", "structure": {"cell": {"a": 11.709, "b": 5.838, "c": 5.4, "beta": 92.33}, "sites": [["Sr", "4i", 0.1431, 0, 0.5001], ["Pt", "4e", 0.25, 0.25, 0], ["Pt", "4g", 0, 0.2268, 0], ["Pt", "4i", 0.3981, 0, 0.3598], ["Si", "4i", 0.3811, 0, 0.7839]], "relaxed_in": "r²SCAN", "starting_structure": "a calculated one from the Alexandria database"}, "values": {"sites": {"Sr": {"Vzz_1e21_V_per_m2": 6.79, "asymmetry": 0.23, "isotope": "87Sr", "quadrupole_coupling_size_MHz": 50.1, "highest_NQR_line_MHz": 8.31}, "Pt1": {"Vzz_1e21_V_per_m2": 9.84, "asymmetry": 0.77, "Vzz_axis": "at 65° to its shortest bond (to Si)"}, "Pt2": {"Vzz_1e21_V_per_m2": 13.7, "asymmetry": 0.02, "Vzz_axis": "at 50° to its shortest bond (to Si)"}, "Pt3": {"Vzz_1e21_V_per_m2": 10.7, "asymmetry": 0.47, "Vzz_axis": "along b"}, "Si": {"Vzz_1e21_V_per_m2": -1.93, "asymmetry": 0.1}}}, "ground_state": {"method": "r²SCAN", "program": "dft", "energy_above_hull_meV_per_atom": 77, "magnetic_order": "none"}, "notes_on_the_results": {"notes": ["By Löwdin's projections in the DFT code, Pt1's d orbitals hold 9.02 electrons, and dxy + dx²−y² − (dxz + dyz)/2 − dz² is −0.10, with z along the axis of Vzz; Pt2's d orbitals hold 9.02 electrons, and dxy + dx²−y² − (dxz + dyz)/2 − dz² is −0.02, with z along the axis of Vzz; Pt3's d orbitals hold 9.05 electrons, and dxy + dx²−y² − (dxz + dyz)/2 − dz² is −0.19, with z along the axis of Vzz. These counts move charge from anions to cations, so they compare only between sites with like neighbours, and to about 0.03 electron. A positive imbalance makes Vzz more positive, but uneven p orbitals, which aren't counted, often outweigh it.", "The gradient at Pt1, Pt2 and Pt3 is what is left of large parts that cancel.", "At Sr and Si, a coarser mesh of k-points may change the gradient by up to a quarter, or by 0.04 × 10²¹ V/m² where it is small.", "We haven't compared a gradient at Pt1, Pt2 and Pt3 with measurement, so the known error doesn't cover it."]}, "run_times": {"this_property": ["r²SCAN single point with electric field gradients (10 atoms, 2,200 k-points): 1.7 min on 16 vCPUs (Intel Xeon).", "r²SCAN single point with electric field gradients on a coarser k-mesh as a check (10 atoms, 1,024 k-points): 66 s on 4 vCPUs (Intel Xeon).", "r²SCAN single point (10 atoms, 504 k-points): 16 s on 16 vCPUs (AMD EPYC).", "Together these used 36 vCPU-minutes."]}}